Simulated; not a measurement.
{"formula": "CaSbS2F", "space_group": "P4/nmm", "property": "electric field gradients and quadrupole couplings", "method": {"name": "r²SCAN+rVV10", "program": "dft", "known_error": "In our tests on 74 crystals, 83 quadrupole couplings of various elements lay typically 10% from the measured ones, and within 25% four times in five, though small ones can be far off."}, "notes": ["The gradients are for atoms at rest. Vzz is the tensor's principal value of largest size. A coupling is the size of eQVzz/h, for the isotope's tabulated quadrupole moment Q (Stone, IAEA, INDC(NDS)-0833, 2021). A site's number counts its element's sites in the structure's order.", "Spin–orbit coupling is left out, which can move the gradients at and beside Sb. In our tests it moved some heavy elements' by next to nothing, and Bi's in Bi₂Se₃ by over half."], "caution": "The crystal's structure or ground state is in some doubt; see the notes after the results.", "values": {"sites": {"Ca": {"Vzz_1e21_V_per_m2": 1.58, "asymmetry": 0.0, "isotope": "43Ca", "quadrupole_coupling_size_MHz": 1.56, "highest_NQR_line_MHz": 0.334}, "Sb": {"Vzz_1e21_V_per_m2": -22.0, "asymmetry": 0.0, "Vzz_axis": "along c (towards a neighbouring S)", "isotope": "121Sb", "quadrupole_coupling_size_MHz": 289, "highest_NQR_line_MHz": 86.6}, "S1": {"Vzz_1e21_V_per_m2": -14.4, "asymmetry": 0.0, "isotope": "33S", "quadrupole_coupling_size_MHz": 24.1, "highest_NQR_line_MHz": 12.1}, "S2": {"Vzz_1e21_V_per_m2": 12.8, "asymmetry": 0.0, "isotope": "33S", "quadrupole_coupling_size_MHz": 21.5, "highest_NQR_line_MHz": 10.7}, "F": {"Vzz_1e21_V_per_m2": 0.62, "asymmetry": 0.0}}}, "structure": {"origin_choice": 2, "cell": {"a": 3.861, "c": 13.556}, "sites": [["Ca", "2c", 0.25, 0.25, 0.0981], ["Sb", "2c", 0.25, 0.25, 0.6381], ["S", "2c", 0.25, 0.25, 0.3815], ["S", "2c", 0.25, 0.25, 0.8147], ["F", "2a", 0.75, 0.25, 0]], "relaxed_in": "r²SCAN+rVV10", "starting_structure": "a calculated one, made by putting other elements into a structure from the Materials Project or the Crystallography Open Database and relaxing it with the learned potential PET-OMat"}, "ground_state": {"method": "r²SCAN+rVV10", "program": "dft", "energy_above_hull_meV_per_atom": 4, "magnetic_order": "none"}, "notes_on_the_results": {"notes": ["By Löwdin's projections, Sb's p orbital along the axis of Vzz holds 0.85 electrons, and the two across it 0.77 each on average. These counts move charge from anions to cations, so they compare only between sites with like neighbours, and to about 0.03 electron. In our tests an imbalance of under 0.2 electron followed the gradient poorly.", "The remaining notes are on the crystal's structure and ground state.", "In r²SCAN+rVV10, a gap as narrow as this crystal's is often half the real one, or less."]}, "run_times": {"this_property": ["r²SCAN+rVV10 single point with electric field gradients (10 atoms, 196 k-points): 10 s on 4 vCPUs (AMD EPYC).", "r²SCAN+rVV10 single point (10 atoms, 196 k-points): 10 s on 4 vCPUs (AMD EPYC).", "Together these used 80 vCPU-seconds."]}}